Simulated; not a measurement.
{"formula": "Sn2P2O7", "space_group": "P-1", "property": "Mössbauer parameters", "of": {"nucleus": "119Sn"}, "method": {"name": "r²SCAN", "program": "dft", "known_error": "In our tests its isomer shifts missed 27 measured ones by 0.12 mm/s on average, and its splittings were typically a quarter off, and too large for tin(II)."}, "notes": ["The parameters are for atoms at rest. Velocities are for the γ ray of 23.87 keV. The splitting has the sign of eQVzz, for the excited level's tabulated quadrupole moment Q of −132 mb (Stone, IAEA, INDC(NDS)-0833, 2021). A site's number counts its element's sites in the structure's order.", "The isomer shift is against CaSnO₃ or SnO₂, from the density at the nucleus by a straight line that is fitted to the measured shifts of 27 sites. How well it ranks similar crystals hasn't been tested.", "Spin–orbit coupling is left out, which can move the gradients at and beside Sn. In our tests it moved some heavy elements' by next to nothing, and Bi's in Bi₂Se₃ by over half.", "The remaining notes are on the crystal's structure and ground state.", "A crystal with this formula and space group has been made, but this one began from another, predicted structure, and needn't have the same arrangement of atoms.", "The gap in r²SCAN is typically 20 to 30% too narrow, by our tests."], "caution": "The crystal's structure or ground state is in some doubt; see the notes after the results.", "structure": {"cell": {"a": 7.139, "b": 6.998, "c": 14.286, "alpha": 79.89, "beta": 107.61, "gamma": 89.55}, "sites": [["Sn", "2i", 0.1747, 0.267, 0.1144], ["Sn", "2i", 0.1971, 0.6881, 0.3638], ["Sn", "2i", 0.2804, 0.3189, 0.8486], ["Sn", "2i", 0.3737, 0.8551, 0.6286], ["P", "2i", 0.2319, 0.797, 0.0604], ["P", "2i", 0.1387, 0.2074, 0.4366], ["P", "2i", 0.3107, 0.41, 0.5979], ["P", "2i", 0.3846, 0.7861, 0.8915], ["O", "2i", 0.0559, 0.6736, 0.0274], ["O", "2i", -0.0677, 0.1521, 0.3911], ["O", "2i", 0.2557, 0.4518, 0.6858], ["O", "2i", 0.1767, 0.9654, 0.1017], ["O", "2i", 0.1377, 0.2908, 0.5372], ["O", "2i", 0.2898, 0.8886, 0.962], ["O", "2i", 0.2598, 0.6176, 0.8642], ["O", "2i", 0.2089, 0.3732, 0.3738], ["O", "2i", 0.3108, 0.6052, 0.5274], ["O", "2i", 0.4082, 0.6664, 0.1307], ["O", "2i", 0.2837, 0.0296, 0.4728], ["O", "2i", 0.4033, 0.2857, 0.0409], ["O", "2i", 0.4998, 0.2842, 0.6235], ["O", "2i", 0.3813, 0.9432, 0.8048]], "relaxed_in": "r²SCAN", "starting_structure": "a calculated one from the Materials Project"}, "values": {"sites": {"Sn1": {"isomer_shift_mm_per_s": 3.39, "quadrupole_splitting_mm_per_s": 1.94, "Vzz_1e21_V_per_m2": -22.8, "asymmetry": 0.39, "Vzz_axis": "at 56° to its shortest bond (to O)"}, "Sn2": {"isomer_shift_mm_per_s": 3.49, "quadrupole_splitting_mm_per_s": 1.98, "Vzz_1e21_V_per_m2": -23.2, "asymmetry": 0.4, "Vzz_axis": "at 55° to its shortest bond (to O)"}, "Sn3": {"isomer_shift_mm_per_s": 3.63, "quadrupole_splitting_mm_per_s": 1.71, "Vzz_1e21_V_per_m2": -20.3, "asymmetry": 0.33, "Vzz_axis": "at 54° to its shortest bond (to O)"}, "Sn4": {"isomer_shift_mm_per_s": 3.85, "quadrupole_splitting_mm_per_s": 1.81, "Vzz_1e21_V_per_m2": -20.8, "asymmetry": 0.55, "Vzz_axis": "at 34° to its shortest bond (to O)"}}, "mean_isomer_shift_mm_per_s": 3.59}, "ground_state": {"method": "r²SCAN", "program": "dft", "energy_above_hull_meV_per_atom": 25, "magnetic_order": "none"}, "notes_on_the_results": {"notes": ["By Löwdin's projections, Sn1's valence shell holds 1.76 s and 1.23 p electrons, of which the p orbital along the axis of Vzz holds 0.60 electrons, and the two across it 0.32 each on average; Sn2's valence shell holds 1.77 s and 1.19 p electrons, of which the p orbital along the axis of Vzz holds 0.57 electrons, and the two across it 0.31 each on average; Sn4's valence shell holds 1.82 s and 1.12 p electrons, of which the p orbital along the axis of Vzz holds 0.51 electrons, and the two across it 0.31 each on average. These counts move charge from anions to cations, so they compare only between sites with like neighbours, and to about 0.03 electron. In our tests such counts followed large changes of a gradient, but not always those of about 10%. In a few test crystals an s electron was worth about +3.6 mm/s of shift, and a p electron −0.4.", "The remaining notes are on the crystal's structure and ground state.", "The crystal's relaxation moved far from the starting structure.", "The crystal lies 25 meV per atom above another structure of this formula, a measured one (COD 4000542) in space group P-1 too but with its atoms arranged differently."]}, "run_times": {"this_property": ["r²SCAN single point with electric field gradients (44 atoms, 72 k-points): 36 s on 16 vCPUs (Intel Xeon).", "r²SCAN single point (44 atoms, 72 k-points): 82 s on 16 vCPUs (Intel Xeon).", "Together these used 31 vCPU-minutes."]}}